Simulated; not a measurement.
{"formula": "Ba2GeS4", "space_group": "Pnma", "property": "band gap", "method": {"name": "HSE06, without phonons or spin–orbit coupling, but for the values that name the coupling", "program": "dft", "known_error": "In our tests on 150 semiconductors to which it gave 1 to 4 eV, HSE06 missed the measured gap by 0.3 eV on average, and was up to about 1 eV too narrow in ionic ones."}, "notes": ["The remaining notes are on the crystal's structure and ground state.", "A real form can lie above another if it is made at high pressure or temperature. DFT can also misrank two forms, as r²SCAN puts rutile above anatase, and hcp Co above bcc."], "values": {"band_gap_eV": 3.36, "gap_type": "direct", "valence_top_at": "Γ", "conduction_bottom_at": "Γ", "least_direct_gap_eV": 3.36, "band_gap_with_spin_orbit_eV": 3.35}, "structure": {"cell": {"a": 8.963, "b": 6.831, "c": 12.279}, "sites": [["Ba", "4c", 0.0186, 0.25, 0.1704], ["Ba", "4c", 0.3738, 0.25, 0.9179], ["Ge", "4c", 0.2725, 0.25, 0.5754], ["S", "4c", 0.0161, 0.25, 0.9048], ["S", "4c", 0.1877, 0.25, 0.4062], ["S", "8d", 0.1743, 0.5131, 0.6471]], "relaxed_in": "r²SCAN+rVV10", "starting_structure": "a measured one from the Crystallography Open Database"}, "ground_state": {"method": "r²SCAN+rVV10", "program": "dft", "energy_above_hull_meV_per_atom": 15, "band_gap_eV": 2.74, "magnetic_order": "none"}, "notes_on_the_results": {"notes": ["The gap with spin–orbit coupling is HSE06's, less the 0.01 eV that the coupling takes from the gap in r²SCAN on this structure.", "The remaining notes are on the crystal's structure and ground state.", "The crystal lies 15 meV per atom above another structure of this formula, one built by analogy with a form of Sr₂GeS₄, in space group P2_1/m."]}, "run_times": {"this_property": ["HSE06 single point with band energies (28 atoms, 18 k-points, bands at 1 k-point): 38 s on 32 vCPUs (AMD EPYC).", "r²SCAN single point (28 atoms, 18 k-points): 24 s on 4 vCPUs (AMD EPYC).", "r²SCAN single point (28 atoms, 48 k-points): 8 s on 16 vCPUs (AMD EPYC).", "r²SCAN single point with band energies, 2 runs (28 atoms, 18 k-points): 13 s (bands at 19 k-points) and 22 s (bands at 44 k-points) on 16 vCPUs (AMD EPYC).", "r²SCAN+SOC single point with band energies (28 atoms, 18 k-points, with a search for the band edges over many further k-points): 45 s on 16 vCPUs (AMD EPYC).", "Together these used 45 vCPU-minutes.", "Of these, the runs added for a study of the band edges with spin–orbit coupling (methods run: r²SCAN, r²SCAN+SOC) used 25 vCPU-minutes.", "A calculation may also rest on runs that weren't added for it."]}}